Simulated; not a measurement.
{"formula": "Ti6PtC4", "space_group": "Cmcm", "property": "relaxed structure and formation energy", "method": {"name": "r²SCAN", "program": "dft", "known_error": "On alloys and other crystals with few anions or none in our tests, it missed measured formation enthalpies by 0.05 eV per atom and volumes by 1.5% on average. Its competing phases and elements may have used any of our builds. Put on one zero, their energies agreed within 0.13 meV per atom in nine of ten, but about one magnetic run in fifty ended in another state."}, "notes": ["A learned potential took the relaxation's first steps, and DFT finished it. No distortion of lower symmetry was looked for, except any that an order of spins or orbitals brings, so the crystal may be unstable against one.", "The values with spin–orbit coupling rest on a further run, with no atom moved. All the others leave it out.", "The hull is built from a list of measured and predicted phases of these elements, in the same method. Most of those were relaxed by a learned potential and then loosely by DFT, which in a few left the potential's cell as it was.", "In our tests the cohesive energies of 22 transition metals missed by 0.4 eV per atom on average, and a compound carries its elements' errors in proportion.", "The states at the Fermi level are averaged over about 0.1 eV.", "A label such as Ti1 counts that element's sites, in the structure's order.", "The formation energy is relative to ω-Ti (lower in r²SCAN than its usual form), fcc Pt and graphite.", "Our list of phases has no other structure of this formula, so none was compared."], "structure": {"cell": {"a": 3.1, "b": 10.36, "c": 16.447}, "sites": [["Ti", "4a", 0, 0, 0], ["Ti", "4c", 0, 0.1474, 0.25], ["Ti", "8f", 0, 0.2759, 0.577], ["Ti", "8f", 0, 0.4615, 0.1479], ["Pt", "4c", 0, 0.8364, 0.25], ["C", "8f", 0, 0.0911, 0.121], ["C", "8f", 0, 0.3611, 0.0393]], "relaxed_in": "r²SCAN", "before_relaxation": {"source": "a calculated one from the Alexandria database", "space_group": "Cmcm", "cell": {"a": 3.107, "b": 10.394, "c": 16.518}, "sites": [["Ti", "4a", 0, 0, 0], ["Ti", "4c", 0, 0.1474, 0.25], ["Ti", "8f", 0, 0.2753, 0.5768], ["Ti", "8f", 0, 0.4622, 0.1472], ["Pt", "4c", 0, 0.8371, 0.25], ["C", "8f", 0, 0.0918, 0.121], ["C", "8f", 0, 0.3612, 0.0392]]}}, "values": {"formation_energy_eV_per_atom": -0.968, "energy_above_hull_meV_per_atom": 14, "cohesive_energy_eV_per_atom": 6.81, "band_gap_eV": 0.0, "states_at_fermi_level_per_eV_per_atom": 0.33, "unenhanced_sommerfeld_coefficient_mJ_per_K2_per_mol_of_atoms": 0.77, "density_g_per_cm3": 6.67, "volume_Å3_per_atom": 12.0, "magnetic_order": "none", "formation_energy_with_spin_orbit_eV_per_atom": -0.968, "band_gap_with_spin_orbit_eV": 0.0, "states_at_fermi_level_with_spin_orbit_per_eV_per_atom": 0.32, "dimensions_of_bonding": 3, "is_polar": false, "nearest_neighbours_Å": {"Ti–C": 2.07, "Ti–Pt": 2.5}, "neighbours": {"Ti1": "6 C (2 at 2.20 and 4 at 2.21 Å) and 12 Ti at 2.91 to 3.13 Å [TiC₆ octahedron]", "Ti2": "2 C at 2.20 Å (149° apart), 3 Pt (2 at 2.50 and 1 at 3.22 Å) and 10 Ti (4 at 2.99, 2 at 3.10 and 4 at 3.34 Å)", "Ti3": "5 C (1 at 2.11, 2 at 2.19 and 2 at 2.20 Å), 12 Ti at 2.96 to 3.34 Å and 1 Pt at 3.07 Å", "Ti4": "3 C (1 at 2.07 and 2 at 2.10 Å), 2 Pt at 2.63 Å and 10 Ti at 2.91 to 3.36 Å", "Pt": "9 Ti (6 at 2.50 to 2.63 and 3 at 3.07 to 3.22 Å) and 2 Pt at 3.10 Å", "C1 and C2": "6 Ti at 2.07 to 2.21 Å"}, "lowest_mixture_of_other_formulas": [{"formula": "Ti6C5", "space_group": "C2/m", "share_of_atoms": 0.75, "formation_energy_eV_per_atom": -0.984, "structure_is_from": "Alexandria"}, {"formula": "TiPt", "space_group": "P2_1/m", "share_of_atoms": 0.136, "formation_energy_eV_per_atom": -1.005, "structure_is_by_analogy": true}, {"formula": "Ti3PtC", "space_group": "R-3c", "share_of_atoms": 0.114, "formation_energy_eV_per_atom": -0.938, "structure_is_from": "Alexandria"}], "energy_above_that_mixture_meV_per_atom": 14}, "notes_on_the_results": {"notes": ["Through its 2 to 6 C, each Ti shares edges with 0 to 12 Ti, and corners with 6 to 10 Ti (Ti–C–Ti 88 to 179°). That count leaves out Pt.", "No lower state came from starting with parallel or opposed spins."]}, "run_times": {"relaxation_and_ground_state": ["The learned potential PET-MAD, first guess at the structure, which DFT may not use (22 atoms): 12 s on 4 vCPUs (AMD EPYC).", "r²SCAN single point, 2 runs (22 atoms): 25 s (40 k-points, spin-polarised) and 28 s (160 k-points, light settings) on 4 vCPUs (AMD EPYC).", "r²SCAN single point, 8 runs: from 11 s (22 atoms, 160 k-points, spin-polarised, light settings) to 65 s (44 atoms, 80 k-points, spin-polarised, light settings) on 16 vCPUs (AMD EPYC), summing to 4.1 min.", "r²SCAN relaxation (22 atoms, 160 k-points, 5 steps): 20 s on 16 vCPUs (AMD EPYC).", "r²SCAN single point with band energies (22 atoms, 216 k-points, bands at 170 k-points): 28 s on 16 vCPUs (AMD EPYC).", "r²SCAN single point with density of states (22 atoms, 90 k-points, 720-point k-mesh for the density of states): 20 s on 16 vCPUs (Intel Xeon).", "r²SCAN+SOC single point with density of states (22 atoms, 90 k-points, 720-point k-mesh for the density of states): 76 s on 16 vCPUs (AMD EPYC).", "Together these used 1.8 vCPU-hours."]}}